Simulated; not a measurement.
{"formula": "NbPt2Cu", "space_group": "Pmmn", "property": "electric field gradients and quadrupole couplings", "method": {"name": "r²SCAN", "program": "dft", "known_error": "These runs use's own PAW data, which differ from the ground state's."}, "notes": ["The gradients are for atoms at rest. Vzz is the tensor's principal value of largest size. A coupling is the size of eQVzz/h, for the isotope's tabulated quadrupole moment Q (Stone, IAEA, INDC(NDS)-0833, 2021).", "Spin–orbit coupling is left out, which can move the gradients at and beside Pt. In our tests it moved some heavy elements' by next to nothing, and Bi's in Bi₂Se₃ by over half.", "We haven't compared a gradient at Pt with measurement, so the known error doesn't cover it."], "caution": "Some of these results are doubtful; see the notes after them.", "values": {"sites": {"Nb": {"Vzz_1e21_V_per_m2": 2.03, "asymmetry": 0.41, "isotope": "93Nb", "quadrupole_coupling_size_MHz": 15.7, "highest_NQR_line_MHz": 2.59}, "Pt": {"Vzz_1e21_V_per_m2": 5.78, "asymmetry": 0.32, "Vzz_axis": "along its bonds to Cu and Nb"}, "Cu": {"Vzz_1e21_V_per_m2": 2.21, "asymmetry": 0.51, "isotope": "63Cu", "quadrupole_coupling_size_MHz": 11.7, "highest_NQR_line_MHz": 6.12}}}, "structure": {"origin_choice": 2, "cell": {"a": 4.558, "b": 5.495, "c": 4.748}, "sites": [["Nb", "2a", 0.25, 0.25, 0.1594], ["Pt", "4e", 0.25, 0.5014, 0.6809], ["Cu", "2b", 0.25, 0.75, 0.1788]], "relaxed_in": "r²SCAN", "starting_structure": "a calculated one from the Open Quantum Materials Database"}, "ground_state": {"method": "r²SCAN", "program": "dft", "energy_above_hull_meV_per_atom": 0, "magnetic_order": "none"}, "notes_on_the_results": {"notes": ["By Löwdin's projections in the DFT code, Pt's d orbitals hold 8.92 electrons, and dxy + dx²−y² − (dxz + dyz)/2 − dz² is −0.01, with z along the axis of Vzz. These counts move charge from anions to cations, so they compare only between sites with like neighbours, and to about 0.03 electron. A positive imbalance makes Vzz more positive, but uneven p orbitals, which aren't counted, often outweigh it.", "The gradient at Pt is what is left of large parts that cancel.", "At Nb and Cu, a coarser mesh of k-points may change the gradient by up to a quarter, or by 0.04 × 10²¹ V/m² where it is small."]}, "run_times": {"this_property": ["r²SCAN single point with electric field gradients (8 atoms, 3,380 k-points): 93 s on 4 vCPUs (Intel Xeon).", "r²SCAN single point with electric field gradients on a coarser k-mesh as a check (8 atoms, 1,584 k-points): 56 s on 4 vCPUs (Intel Xeon).", "r²SCAN single point (8 atoms, 784 k-points): 40 s on 4 vCPUs (AMD EPYC).", "Together these used 13 vCPU-minutes."]}}